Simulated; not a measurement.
{"formula": "In4AsP3", "space_group": "P-43m", "property": "surface energy and band edges", "of": {"face": "(1 0 0)", "termination": "half a plane of P, with 2 In at 1.46 Å beneath it as cut"}, "method": {"name": "r²SCAN+rVV10 on a slab, with HSE06 for the band edges that are marked so", "program": "dft", "known_error": "In our tests on ten faces, ionisation energies were on average 0.4 eV off in HSE06 and 0.8 in r²SCAN, and up to 1.1 and 1.7 too low (MgO), and seven faces' affinities 0.3 and 0.4 eV off on average, and up to 0.9 and 1.2; the surface energy is untested."}, "notes": ["The cut leaves half of one plane on each side, and a face that ends in a whole plane can have very different values.", "The cut breaks 11.4 In–P (2.56 Å) bonds per nm², for the two new faces together.", "The slab is bare and stoichiometric. A learned potential (PET-OMat) chose its cut and starting positions, from which r²SCAN+rVV10 relaxed it, with its middle held. A reconstruction may have been missed."], "caution": "Some of these results are doubtful; see the notes after them.", "structure": {"cell": {"a": 5.934}, "sites": [["In", "4e", 0.2539, 0.2539, 0.2539], ["As", "1a", 0, 0, 0], ["P", "3c", 0, 0.5, 0.5]], "relaxed_in": "r²SCAN+rVV10", "starting_structure": "an ordered model of a disordered alloy, made by putting other elements into a structure from the Materials Project or the Crystallography Open Database and relaxing it with the learned potential PET-OMat", "slab": {"atoms": 64, "thickness_A": 23.7, "surface_cell": {"a": 5.93, "b": 11.87, "gamma": 90.0}}}, "values": {"surface_energy_J_per_m2": 1.02, "ionisation_energy_eV": 5.39, "electron_affinity_eV": 4.58, "ionisation_energy_hse06_eV": 5.58, "electron_affinity_hse06_eV": 4.43, "gap_at_face_eV": 0.81, "tensile_surface_stress_averaged_over_directions_N_per_m": 1.1, "outer_atoms_move_out_from_slab_middle_A": {"P": 0.01}}, "ground_state": {"method": "r²SCAN+rVV10", "program": "dft", "energy_above_hull_meV_per_atom": 4, "magnetic_order": "none"}, "notes_on_the_results": {"notes": ["Relaxing forms new P–P bonds of 2.23 Å.", "It moves In atoms by up to 1.4 Å, so the values are of a face that has rearranged, and may no longer end as it was cut.", "Another cut of this face gives 1.0 J/m².", "The remaining notes are on the crystal's structure and ground state.", "At its size, the gap in r²SCAN+rVV10 is typically 20 to 40% too narrow, by our tests, and can be under half the real one."]}, "run_times": {"this_property": ["The learned potential PET-OMat, first guess at the structure, which DFT may not use (8 atoms): 8 s on 4 vCPUs (AMD EPYC).", "The learned potential PET-OMat, screening and relaxations of candidate slabs, 4 runs (at most 128 atoms): from 24 s (1 face) to 2.8 min (9 faces) on 16 vCPUs, summing to 5.1 min.", "r²SCAN+rVV10 single point, 15 runs (cell with vacuum): from 19 s (40 atoms, 16 k-points) to 5.5 min (64 atoms, 42 k-points) on 16 vCPUs (AMD EPYC), summing to 18 min.", "r²SCAN+rVV10 single point, 7 runs: from 15 s (8 atoms, 180 k-points) to 89 s (8 atoms, 1,134 k-points) on 4 vCPUs (AMD EPYC), summing to 4.4 min.", "r²SCAN+rVV10 relaxation in a fixed cell, 6 runs (cell with vacuum): from 24 s (24 atoms, 12 k-points, 5 steps) to 2.6 min (48 atoms, 8 k-points, 15 steps) on 16 vCPUs (AMD EPYC), summing to 9.4 min.", "r²SCAN+rVV10 single point with band energies, 3 runs (cell with vacuum): from 73 s (40 atoms, 20 k-points, bands at 22 k-points) to 1.9 min (64 atoms, 15 k-points, bands at 18 k-points) on 16 vCPUs (AMD EPYC), summing to 4.8 min.", "r²SCAN+rVV10 single point with band energies (8 atoms, 5×5×5 k-mesh, bands at 1 k-point): 8 s on 4 vCPUs (AMD EPYC).", "HSE06 single point (8 atoms, 5×5×5 k-mesh): 11 s on 16 vCPUs (AMD EPYC).", "HSE06 single point, 3 runs (6 k-points, cell with vacuum): from 4.1 min (24 atoms) to 26 min (48 atoms) on 16 vCPUs (AMD EPYC), summing to 54 min.", "Together these used 25 vCPU-hours.", "These runs were for 6 cuts of its faces together."]}}